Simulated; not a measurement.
{"material": "monolayer MoSi₂N₄ on Pd(111)", "family": "contacts to monolayer semiconductors", "design": {"channel": "MoSi2N4", "contact": "Pd", "face": null}, "system": "monolayer MoSi₂N₄ on Pd(111)", "channel": "MoSi₂N₄", "contact": "Pd", "contact_structure": "fcc", "contact_face": "(111)", "method": "One unstrained sheet on a slab of the contact, relaxed in r²SCAN+rVV10 by our DFT code, with 0.1 eV of Gaussian smearing, from a structure that the learned potential PET-MAD had chosen and relaxed. The free sheet's HSE06 band edges, with spin–orbit shifts from r²SCAN in VASP, are placed by the electrostatic potential at the sheet's innermost atoms. The values are the cells' weighted mean.", "check_against_measurements": {"summary": "Against published spectra of 18 monolayers on clean conductors (such as those of Bruix et al.), hole barriers were 0.20 eV off (root mean square, and 0.64 at worst), and the change from one channel to another 0.13 eV off, while three monolayer transistors' electron barriers (Xing et al. and Liu et al.) were 0.16 to 0.63 eV under the calculated ones. The change from one contact to another is much less sure: in those spectra it was 0.23 eV off, no better than predicting no change (0.20), and in devices, mostly of thicker flakes that were calculated as one sheet, it was 0.34 eV off against 0.42, a gain that rests on one laboratory's series, with only 5 of 14 large calculated changes measured at half their size or more. One more measured contact gave no result, as its relaxation didn't settle. A later comparison, with one spectrum each of MoSSe, WSSe, PtTe₂, phosphorene, arsenene and PbI₂ (such as that of Sakano et al.), was worse: their hole barriers were 0.38 eV off (0.73 for phosphorene), and a change of channel 0.41 eV, against 0.73 for predicting none. Beyond those, only the dichalcogenides of Mo and W, PtSe₂, InSe and GaSe were compared. The other properties, the metallic compounds and most of the other contacts weren't.", "properties": {"electron barrier": {"bar": "missed, with an error of 0.23 eV in a change of contact in spectra, against 0.20 for predicting no change, though it met the bar in devices and, over all the spectra, for a change of channel", "least_change_taken_as_resolved": "0.45 eV"}, "hole barrier": {"bar": "missed, with an error of 0.23 eV in a change of contact in spectra, against 0.20 for predicting no change, though it met the bar in devices and, over all the spectra, for a change of channel", "least_change_taken_as_resolved": "0.45 eV"}}, "failed": {"a barrier's change between two contacts, against spectra": "an error in a change of 0.23 eV, against a bar of 0.40 and 0.20 for predicting no change, though it beat that against devices"}}, "limits": "This is an ideal, clean and static contact to an undoped sheet, unlike a metal that is evaporated straight onto one. The free sheet's edges are moved rigidly, which leaves out the contact's screening of the gap and the mixing of their states. Barriers read from transistors can be far lower. Only pure Fe, Co and Ni have spin, and no charge density wave is looked for, though a contact's free top layer can relax into one. The sheet can shift one thin slab's work function by up to about 0.3 eV.", "definitions": "The electron barrier is the sheet's conduction edge less the Fermi level, and the hole barrier the Fermi level less its valence edge. The spacing is between the two facing planes of atoms. The work of separation parts the two without letting either relax.", "free_sheet": {"structure": "MoSi₂N₄ type (α₁)", "lattice_A": [2.889, 2.889], "ionisation_energy_eV": 5.873, "electron_affinity_eV": 3.496}, "values": {"electron_barrier_eV": 0.711, "hole_barrier_eV": 1.666, "work_function_of_slab_underside_eV": 5.304, "vacuum_level_change_on_adding_sheet_eV": -1.098, "rigid_work_of_separation_J_per_m2": 0.638, "spacing_between_outer_planes_A": 2.753}, "cells": [{"contact_thickness": "4 planes", "contact_strains": [0.0094, 0.0094], "area_A2": 86.75, "weight": 0.5, "values": {"electron_barrier_eV": 0.748, "hole_barrier_eV": 1.629, "work_function_of_slab_underside_eV": 5.324, "vacuum_level_change_on_adding_sheet_eV": -1.08, "rigid_work_of_separation_J_per_m2": 0.621, "spacing_between_outer_planes_A": 2.771}, "largest_force_eV_per_A": 0.017, "structure_from_learned_potential": {"cell_A": [[0.0, 10.009, 0.0], [-8.668, -5.004, 0.0], [0.0, 0.0, 30.217]], "symbols": ["Mo", "N", "Si", "N", "N", "Si", "N", "Mo", "N", "Si", "N", "N", "Si", "N", "Mo", "N", "Si", "N", "N", "Si", "N", "Mo", "N", "Si", "N", "N", "Si", "N", "Mo", "N", "Si", "N", "N", "Si", "N", "Mo", "N", "Si", "N", "N", "Si", "N", "Mo", "N", "Si", "N", "N", "Si", "N", "Mo", "N", "Si", "N", "N", "Si", "N", "Mo", "N", "Si", "N", "N", "Si", "N", "Mo", "N", "Si", "N", "N", "Si", "N", "Mo", "N", "Si", "N", "N", "Si", "N", "Mo", "N", "Si", "N", "N", "Si", "N", "Pd", "Pd", "Pd", "Pd", "Pd", "Pd", "Pd", "Pd", "Pd", "Pd", "Pd", "Pd", "Pd", "Pd", "Pd", "Pd", "Pd", "Pd", "Pd", "Pd", "Pd", "Pd", "Pd", "Pd", "Pd", "Pd", "Pd", "Pd", "Pd", "Pd", "Pd", "Pd", "Pd", "Pd", "Pd", "Pd", "Pd", "Pd", "Pd", "Pd", "Pd", "Pd", "Pd", "Pd", "Pd", "Pd", "Pd", "Pd", "Pd", "Pd", "Pd", "Pd"], "positions_A": [[-11.936, 3.432, 19.714], [-11.936, 5.102, 20.975], [-11.935, 5.103, 22.711], [-10.49, 4.27, 23.215], [-11.941, 5.1, 18.452], [-11.93, 5.098, 16.73], [-10.49, 4.26, 16.237], [-9.045, 3.435, 19.713], [-9.047, 5.104, 20.974], [-9.046, 5.103, 22.71], [-7.601, 4.269, 23.215], [-9.05, 5.111, 18.452], [-9.05, 5.106, 16.728], [-7.605, 4.273, 16.24], [-10.492, 5.937, 19.717], [-10.491, 7.606, 20.977], [-10.49, 7.605, 22.713], [-9.045, 6.771, 23.215], [-10.492, 7.61, 18.459], [-10.492, 7.612, 16.739], [-9.054, 6.782, 16.226], [-11.935, 8.439, 19.722], [-11.936, 10.109, 20.978], [-11.935, 10.108, 22.713], [-10.49, 9.274, 23.217], [-11.937, 10.108, 18.461], [-11.938, 10.103, 16.742], [-10.49, 9.282, 16.241], [-7.603, 5.94, 19.714], [-7.602, 7.607, 20.974], [-7.601, 7.605, 22.71], [-6.156, 6.772, 23.215], [-7.602, 7.613, 18.444], [-7.608, 7.612, 16.724], [-6.169, 6.771, 16.208], [-9.044, 8.441, 19.717], [-9.044, 10.109, 20.976], [-9.046, 10.107, 22.711], [-7.6, 9.274, 23.215], [-9.04, 10.108, 18.453], [-9.044, 10.115, 16.732], [-7.596, 9.285, 16.207], [-10.489, 10.941, 19.718], [-10.491, 12.61, 20.975], [-10.49, 12.61, 22.71], [-9.046, 11.776, 23.215], [-10.495, 12.604, 18.452], [-10.49, 12.602, 16.729], [-9.037, 11.78, 16.236], [-4.714, 5.938, 19.718], [-4.714, 7.606, 20.974], [-4.712, 7.605, 22.71], [-3.267, 6.772, 23.216], [-4.718, 7.604, 18.445], [-4.716, 7.597, 16.725], [-3.273, 6.76, 16.227], [-6.157, 8.44, 19.714], [-6.156, 10.108, 20.974], [-6.157, 10.107, 22.71], [-4.712, 9.274, 23.215], [-6.153, 10.106, 18.444], [-6.148, 10.109, 16.724], [-4.706, 9.263, 16.206], [-7.598, 10.942, 19.715], [-7.601, 12.611, 20.974], [-7.601, 12.61, 22.71], [-6.157, 11.776, 23.215], [-7.593, 12.61, 18.452], [-7.593, 12.614, 16.729], [-6.14, 11.777, 16.222], [-4.711, 10.94, 19.717], [-4.713, 12.61, 20.978], [-4.712, 12.609, 22.713], [-3.267, 11.776, 23.216], [-4.71, 12.609, 18.459], [-4.703, 12.609, 16.74], [-3.26, 11.772, 16.238], [-6.156, 13.445, 19.717], [-6.159, 15.114, 20.976], [-6.157, 15.112, 22.711], [-4.712, 14.278, 23.217], [-6.158, 15.12, 18.453], [-6.161, 15.111, 16.731], [-4.715, 14.275, 16.243], [0.024, -0.018, 13.682], [-0.651, 2.646, 13.709], [-2.674, 0.787, 13.685], [-4.665, -1.114, 13.749], [-6.619, -3.098, 13.747], [-1.334, 5.373, 13.682], [-3.333, 3.464, 13.673], [-5.382, 1.558, 13.718], [-7.358, -0.417, 13.75], [-1.991, 8.117, 13.687], [-3.958, 6.188, 13.707], [-5.99, 4.233, 13.678], [-8.032, 2.299, 13.69], [-7.557, 3.85, 11.467], [-8.223, -3.465, 11.467], [-1.556, -0.385, 11.467], [-3.556, 7.699, 11.467], [-5.556, 5.774, 11.467], [-0.222, 4.234, 11.467], [-2.222, 2.31, 11.467], [-4.223, 0.385, 11.467], [-6.223, -1.54, 11.467], [-0.889, 6.929, 11.467], [-2.889, 5.004, 11.467], [-4.89, 3.08, 11.467], [-6.89, 1.155, 11.467], [-6.445, 2.695, 9.25], [-7.112, 5.389, 9.25], [-0.444, 8.469, 9.25], [-2.445, 6.544, 9.25], [-4.445, 4.619, 9.25], [-7.779, -1.925, 9.25], [-1.111, 1.155, 9.25], [-3.112, -0.77, 9.25], [-5.112, -2.695, 9.25], [-8.446, 0.77, 9.25], [-1.778, 3.85, 9.25], [-3.778, 1.925, 9.25], [-5.779, 0.0, 9.25], [-5.334, 1.54, 7.0], [-6.001, 4.234, 7.0], [-8.001, 2.31, 7.0], [-1.334, 5.389, 7.0], [-3.334, 3.465, 7.0], [-6.668, -3.08, 7.0], [0.0, 0.0, 7.0], [-2.0, 8.084, 7.0], [-4.0, 6.159, 7.0], [-7.334, -0.385, 7.0], [-0.667, 2.695, 7.0], [-2.667, 0.77, 7.0], [-4.667, -1.155, 7.0]]}, "structure_after_dft": {"cell_A": [[0.0, 10.009, 0.0], [-8.668, -5.004, 0.0], [0.0, 0.0, 30.217]], "symbols": ["Mo", "N", "Si", "N", "N", "Si", "N", "Mo", "N", "Si", "N", "N", "Si", "N", "Mo", "N", "Si", "N", "N", "Si", "N", "Mo", "N", "Si", "N", "N", "Si", "N", "Mo", "N", "Si", "N", "N", "Si", "N", "Mo", "N", "Si", "N", "N", "Si", "N", "Mo", "N", "Si", "N", "N", "Si", "N", "Mo", "N", "Si", "N", "N", "Si", "N", "Mo", "N", "Si", "N", "N", "Si", "N", "Mo", "N", "Si", "N", "N", "Si", "N", "Mo", "N", "Si", "N", "N", "Si", "N", "Mo", "N", "Si", "N", "N", "Si", "N", "Pd", "Pd", "Pd", "Pd", "Pd", "Pd", "Pd", "Pd", "Pd", "Pd", "Pd", "Pd", "Pd", "Pd", "Pd", "Pd", "Pd", "Pd", "Pd", "Pd", "Pd", "Pd", "Pd", "Pd", "Pd", "Pd", "Pd", "Pd", "Pd", "Pd", "Pd", "Pd", "Pd", "Pd", "Pd", "Pd", "Pd", "Pd", "Pd", "Pd", "Pd", "Pd", "Pd", "Pd", "Pd", "Pd", "Pd", "Pd", "Pd", "Pd", "Pd", "Pd"], "positions_A": [[-11.945, 3.421, 19.787], [-11.945, 5.089, 21.033], [-11.944, 5.09, 22.767], [-10.5, 4.257, 23.263], [-11.947, 5.089, 18.542], [-11.943, 5.089, 16.809], [-10.501, 4.254, 16.33], [-9.055, 3.422, 19.786], [-9.055, 5.09, 21.032], [-9.055, 5.09, 22.766], [-7.611, 4.256, 23.263], [-9.056, 5.093, 18.541], [-9.057, 5.092, 16.805], [-7.611, 4.258, 16.331], [-10.5, 5.924, 19.788], [-10.499, 7.592, 21.034], [-10.5, 7.593, 22.768], [-9.055, 6.758, 23.264], [-10.5, 7.594, 18.547], [-10.501, 7.595, 16.815], [-9.058, 6.765, 16.326], [-11.944, 8.427, 19.792], [-11.944, 10.096, 21.035], [-11.944, 10.095, 22.769], [-10.5, 9.261, 23.264], [-11.945, 10.095, 18.548], [-11.946, 10.093, 16.816], [-10.501, 9.264, 16.334], [-7.611, 5.926, 19.787], [-7.61, 7.593, 21.032], [-7.61, 7.593, 22.767], [-6.166, 6.759, 23.264], [-7.61, 7.596, 18.54], [-7.613, 7.596, 16.807], [-6.171, 6.759, 16.314], [-9.055, 8.427, 19.789], [-9.054, 10.095, 21.033], [-9.055, 10.095, 22.767], [-7.61, 9.261, 23.264], [-9.052, 10.094, 18.543], [-9.055, 10.097, 16.81], [-7.608, 9.266, 16.312], [-10.499, 10.929, 19.789], [-10.5, 12.597, 21.032], [-10.5, 12.597, 22.766], [-9.055, 11.763, 23.263], [-10.501, 12.595, 18.542], [-10.5, 12.594, 16.806], [-9.053, 11.764, 16.33], [-4.722, 5.925, 19.789], [-4.722, 7.593, 21.032], [-4.721, 7.593, 22.767], [-3.276, 6.759, 23.264], [-4.723, 7.592, 18.54], [-4.723, 7.589, 16.807], [-3.281, 6.753, 16.326], [-6.166, 8.427, 19.787], [-6.166, 10.094, 21.032], [-6.166, 10.095, 22.767], [-4.721, 9.261, 23.264], [-6.164, 10.094, 18.539], [-6.163, 10.096, 16.806], [-4.72, 9.256, 16.311], [-7.609, 10.929, 19.787], [-7.61, 12.597, 21.032], [-7.611, 12.597, 22.766], [-6.166, 11.763, 23.264], [-7.607, 12.597, 18.541], [-7.608, 12.598, 16.806], [-6.158, 11.763, 16.323], [-4.721, 10.928, 19.789], [-4.722, 12.597, 21.034], [-4.721, 12.597, 22.768], [-3.277, 11.763, 23.264], [-4.72, 12.597, 18.547], [-4.718, 12.597, 16.815], [-3.274, 11.762, 16.332], [-6.166, 13.432, 19.789], [-6.167, 15.1, 21.033], [-6.166, 15.1, 22.767], [-4.722, 14.265, 23.264], [-6.166, 15.102, 18.543], [-6.167, 15.099, 16.809], [-4.722, 14.264, 16.334], [0.004, -0.007, 13.546], [-0.667, 2.675, 13.552], [-2.673, 0.775, 13.546], [-4.666, -1.141, 13.579], [-6.654, -3.088, 13.575], [-1.333, 5.383, 13.543], [-3.336, 3.466, 13.531], [-5.353, 1.55, 13.558], [-7.345, -0.395, 13.577], [-1.995, 8.094, 13.548], [-3.983, 6.169, 13.553], [-5.998, 4.238, 13.543], [-8.012, 2.309, 13.548], [-7.557, 3.85, 11.308], [-8.223, -3.465, 11.308], [-1.556, -0.385, 11.308], [-3.556, 7.699, 11.308], [-5.556, 5.774, 11.308], [-0.222, 4.234, 11.308], [-2.222, 2.31, 11.308], [-4.223, 0.385, 11.308], [-6.223, -1.54, 11.308], [-0.889, 6.929, 11.308], [-2.889, 5.004, 11.308], [-4.89, 3.08, 11.308], [-6.89, 1.155, 11.308], [-6.445, 2.695, 9.096], [-7.112, 5.389, 9.096], [-0.444, 8.469, 9.096], [-2.445, 6.544, 9.096], [-4.445, 4.619, 9.096], [-7.779, -1.925, 9.096], [-1.111, 1.155, 9.096], [-3.112, -0.77, 9.096], [-5.112, -2.695, 9.096], [-8.446, 0.77, 9.096], [-1.778, 3.85, 9.096], [-3.778, 1.925, 9.096], [-5.779, 0.0, 9.096], [-5.334, 1.54, 6.856], [-6.001, 4.234, 6.856], [-8.001, 2.31, 6.856], [-1.334, 5.389, 6.856], [-3.334, 3.465, 6.856], [-6.668, -3.08, 6.856], [0.0, 0.0, 6.856], [-2.0, 8.084, 6.856], [-4.0, 6.159, 6.856], [-7.334, -0.385, 6.856], [-0.667, 2.695, 6.856], [-2.667, 0.77, 6.856], [-4.667, -1.155, 6.856]]}}, {"contact_thickness": "5 planes", "contact_strains": [0.0094, 0.0094], "area_A2": 86.75, "weight": 0.5, "values": {"electron_barrier_eV": 0.674, "hole_barrier_eV": 1.703, "work_function_of_slab_underside_eV": 5.283, "vacuum_level_change_on_adding_sheet_eV": -1.116, "rigid_work_of_separation_J_per_m2": 0.655, "spacing_between_outer_planes_A": 2.735}, "largest_force_eV_per_A": 0.009, "structure_from_learned_potential": {"cell_A": [[0.0, 10.009, 0.0], [-8.668, -5.004, 0.0], [0.0, 0.0, 32.453]], "symbols": ["Mo", "N", "Si", "N", "N", "Si", "N", "Mo", "N", "Si", "N", "N", "Si", "N", "Mo", "N", "Si", "N", "N", "Si", "N", "Mo", "N", "Si", "N", "N", "Si", "N", "Mo", "N", "Si", "N", "N", "Si", "N", "Mo", "N", "Si", "N", "N", "Si", "N", "Mo", "N", "Si", "N", "N", "Si", "N", "Mo", "N", "Si", "N", "N", "Si", "N", "Mo", "N", "Si", "N", "N", "Si", "N", "Mo", "N", "Si", "N", "N", "Si", "N", "Mo", "N", "Si", "N", "N", "Si", "N", "Mo", "N", "Si", "N", "N", "Si", "N", "Pd", "Pd", "Pd", "Pd", "Pd", "Pd", "Pd", "Pd", "Pd", "Pd", "Pd", "Pd", "Pd", "Pd", "Pd", "Pd", "Pd", "Pd", "Pd", "Pd", "Pd", "Pd", "Pd", "Pd", "Pd", "Pd", "Pd", "Pd", "Pd", "Pd", "Pd", "Pd", "Pd", "Pd", "Pd", "Pd", "Pd", "Pd", "Pd", "Pd", "Pd", "Pd", "Pd", "Pd", "Pd", "Pd", "Pd", "Pd", "Pd", "Pd", "Pd", "Pd", "Pd", "Pd", "Pd", "Pd", "Pd", "Pd", "Pd", "Pd", "Pd", "Pd", "Pd", "Pd", "Pd"], "positions_A": [[-11.931, 3.43, 21.951], [-11.931, 5.1, 23.212], [-11.93, 5.1, 24.947], [-10.485, 4.267, 25.452], [-11.936, 5.097, 20.688], [-11.925, 5.095, 18.967], [-10.485, 4.257, 18.474], [-9.04, 3.433, 21.949], [-9.042, 5.102, 23.21], [-9.041, 5.1, 24.946], [-7.596, 4.267, 25.452], [-9.045, 5.108, 20.688], [-9.046, 5.104, 18.964], [-7.6, 4.271, 18.477], [-10.487, 5.934, 21.953], [-10.486, 7.604, 23.214], [-10.485, 7.603, 24.949], [-9.04, 6.769, 25.452], [-10.487, 7.608, 20.696], [-10.488, 7.61, 18.976], [-9.049, 6.78, 18.463], [-11.93, 8.437, 21.958], [-11.931, 10.107, 23.215], [-11.93, 10.105, 24.95], [-10.484, 9.272, 25.453], [-11.932, 10.106, 20.698], [-11.933, 10.101, 18.979], [-10.485, 9.28, 18.478], [-7.598, 5.938, 21.951], [-7.597, 7.605, 23.21], [-7.596, 7.603, 24.947], [-6.151, 6.77, 25.452], [-7.597, 7.611, 20.681], [-7.603, 7.61, 18.961], [-6.164, 6.769, 18.445], [-9.04, 8.439, 21.954], [-9.039, 10.107, 23.212], [-9.04, 10.105, 24.948], [-7.595, 9.271, 25.452], [-9.035, 10.106, 20.69], [-9.039, 10.113, 18.969], [-7.591, 9.283, 18.444], [-10.484, 10.939, 21.955], [-10.485, 12.608, 23.211], [-10.485, 12.608, 24.947], [-9.04, 11.774, 25.452], [-10.49, 12.602, 20.689], [-10.485, 12.6, 18.966], [-9.032, 11.778, 18.473], [-4.708, 5.936, 21.955], [-4.708, 7.604, 23.211], [-4.707, 7.603, 24.947], [-3.262, 6.77, 25.452], [-4.713, 7.602, 20.682], [-4.711, 7.594, 18.962], [-3.268, 6.758, 18.464], [-6.152, 8.437, 21.951], [-6.151, 10.106, 23.211], [-6.152, 10.105, 24.947], [-4.707, 9.272, 25.452], [-6.148, 10.104, 20.681], [-6.142, 10.107, 18.962], [-4.701, 9.26, 18.444], [-7.593, 10.94, 21.952], [-7.596, 12.609, 23.211], [-7.596, 12.608, 24.947], [-6.152, 11.773, 25.452], [-7.588, 12.607, 20.688], [-7.588, 12.612, 18.965], [-6.135, 11.774, 18.458], [-4.706, 10.937, 21.954], [-4.708, 12.608, 23.214], [-4.707, 12.607, 24.949], [-3.262, 11.773, 25.453], [-4.704, 12.607, 20.696], [-4.698, 12.607, 18.976], [-3.254, 11.769, 18.475], [-6.151, 13.443, 21.954], [-6.154, 15.112, 23.212], [-6.152, 15.11, 24.948], [-4.707, 14.276, 25.453], [-6.152, 15.118, 20.69], [-6.156, 15.109, 18.968], [-4.71, 14.272, 18.48], [0.024, -0.018, 15.922], [-0.651, 2.644, 15.95], [-2.676, 0.789, 15.926], [-4.666, -1.112, 15.99], [-6.617, -3.099, 15.988], [-1.334, 5.371, 15.924], [-3.334, 3.464, 15.913], [-5.385, 1.559, 15.96], [-7.359, -0.418, 15.991], [-1.991, 8.119, 15.928], [-3.956, 6.188, 15.948], [-5.99, 4.233, 15.919], [-8.034, 2.298, 15.931], [-7.557, 3.85, 13.704], [-8.223, -3.465, 13.704], [-1.556, -0.385, 13.704], [-3.556, 7.699, 13.704], [-5.556, 5.774, 13.704], [-0.222, 4.234, 13.704], [-2.222, 2.31, 13.704], [-4.223, 0.385, 13.704], [-6.223, -1.54, 13.704], [-0.889, 6.929, 13.704], [-2.889, 5.004, 13.704], [-4.89, 3.08, 13.704], [-6.89, 1.155, 13.704], [-6.445, 2.695, 11.479], [-7.112, 5.389, 11.479], [-0.444, 8.469, 11.479], [-2.445, 6.544, 11.479], [-4.445, 4.619, 11.479], [-7.779, -1.925, 11.479], [-1.111, 1.155, 11.479], [-3.112, -0.77, 11.479], [-5.112, -2.695, 11.479], [-8.446, 0.77, 11.479], [-1.778, 3.85, 11.479], [-3.778, 1.925, 11.479], [-5.779, 0.0, 11.479], [-5.334, 1.54, 9.251], [-6.001, 4.234, 9.251], [-8.001, 2.31, 9.251], [-1.334, 5.389, 9.251], [-3.334, 3.465, 9.251], [-6.668, -3.08, 9.251], [0.0, 0.0, 9.251], [-2.0, 8.084, 9.251], [-4.0, 6.159, 9.251], [-7.334, -0.385, 9.251], [-0.667, 2.695, 9.251], [-2.667, 0.77, 9.251], [-4.667, -1.155, 9.251], [-4.223, 0.385, 7.0], [-4.89, 3.08, 7.0], [-6.89, 1.155, 7.0], [-0.222, 4.234, 7.0], [-2.222, 2.31, 7.0], [-5.556, 5.774, 7.0], [-7.557, 3.85, 7.0], [-0.889, 6.929, 7.0], [-2.889, 5.004, 7.0], [-6.223, -1.54, 7.0], [-8.223, -3.465, 7.0], [-1.556, -0.385, 7.0], [-3.556, 7.699, 7.0]]}, "structure_after_dft": {"cell_A": [[0.0, 10.009, 0.0], [-8.668, -5.004, 0.0], [0.0, 0.0, 32.453]], "symbols": ["Mo", "N", "Si", "N", "N", "Si", "N", "Mo", "N", "Si", "N", "N", "Si", "N", "Mo", "N", "Si", "N", "N", "Si", "N", "Mo", "N", "Si", "N", "N", "Si", "N", "Mo", "N", "Si", "N", "N", "Si", "N", "Mo", "N", "Si", "N", "N", "Si", "N", "Mo", "N", "Si", "N", "N", "Si", "N", "Mo", "N", "Si", "N", "N", "Si", "N", "Mo", "N", "Si", "N", "N", "Si", "N", "Mo", "N", "Si", "N", "N", "Si", "N", "Mo", "N", "Si", "N", "N", "Si", "N", "Mo", "N", "Si", "N", "N", "Si", "N", "Pd", "Pd", "Pd", "Pd", "Pd", "Pd", "Pd", "Pd", "Pd", "Pd", "Pd", "Pd", "Pd", "Pd", "Pd", "Pd", "Pd", "Pd", "Pd", "Pd", "Pd", "Pd", "Pd", "Pd", "Pd", "Pd", "Pd", "Pd", "Pd", "Pd", "Pd", "Pd", "Pd", "Pd", "Pd", "Pd", "Pd", "Pd", "Pd", "Pd", "Pd", "Pd", "Pd", "Pd", "Pd", "Pd", "Pd", "Pd", "Pd", "Pd", "Pd", "Pd", "Pd", "Pd", "Pd", "Pd", "Pd", "Pd", "Pd", "Pd", "Pd", "Pd", "Pd", "Pd", "Pd"], "positions_A": [[-11.94, 3.42, 22.038], [-11.94, 5.088, 23.283], [-11.94, 5.089, 25.018], [-10.495, 4.255, 25.514], [-11.942, 5.087, 20.792], [-11.938, 5.087, 19.058], [-10.496, 4.252, 18.58], [-9.05, 3.421, 22.036], [-9.05, 5.089, 23.282], [-9.05, 5.089, 25.017], [-7.606, 4.255, 25.514], [-9.052, 5.092, 20.791], [-9.052, 5.091, 19.054], [-7.606, 4.258, 18.582], [-10.495, 5.923, 22.039], [-10.494, 7.591, 23.285], [-10.495, 7.591, 25.02], [-9.05, 6.757, 25.515], [-10.495, 7.593, 20.798], [-10.496, 7.595, 19.065], [-9.053, 6.764, 18.576], [-11.939, 8.426, 22.043], [-11.94, 10.095, 23.286], [-11.939, 10.094, 25.02], [-10.494, 9.26, 25.516], [-11.94, 10.093, 20.799], [-11.941, 10.092, 19.066], [-10.496, 9.263, 18.584], [-7.606, 5.925, 22.037], [-7.605, 7.592, 23.283], [-7.605, 7.592, 25.018], [-6.161, 6.758, 25.515], [-7.605, 7.595, 20.79], [-7.608, 7.595, 19.056], [-6.167, 6.758, 18.563], [-9.05, 8.426, 22.04], [-9.049, 10.094, 23.284], [-9.05, 10.094, 25.018], [-7.605, 9.26, 25.515], [-9.047, 10.093, 20.794], [-9.05, 10.097, 19.06], [-7.603, 9.265, 18.561], [-10.494, 10.928, 22.04], [-10.494, 12.596, 23.283], [-10.495, 12.596, 25.018], [-9.05, 11.762, 25.514], [-10.496, 12.593, 20.792], [-10.496, 12.593, 19.056], [-9.047, 11.762, 18.58], [-4.717, 5.924, 22.04], [-4.717, 7.592, 23.283], [-4.716, 7.592, 25.018], [-3.272, 6.758, 25.515], [-4.719, 7.591, 20.79], [-4.718, 7.588, 19.057], [-3.276, 6.751, 18.576], [-6.161, 8.426, 22.038], [-6.161, 10.093, 23.283], [-6.161, 10.094, 25.018], [-4.716, 9.26, 25.515], [-6.158, 10.092, 20.789], [-6.157, 10.095, 19.056], [-4.714, 9.255, 18.56], [-7.604, 10.928, 22.038], [-7.606, 12.596, 23.282], [-7.606, 12.596, 25.017], [-6.161, 11.762, 25.515], [-7.602, 12.596, 20.791], [-7.602, 12.597, 19.055], [-6.152, 11.761, 18.572], [-4.716, 10.927, 22.039], [-4.717, 12.595, 23.285], [-4.716, 12.596, 25.02], [-3.272, 11.762, 25.515], [-4.715, 12.596, 20.797], [-4.712, 12.596, 19.065], [-3.268, 11.761, 18.582], [-6.161, 13.431, 22.039], [-6.162, 15.099, 23.284], [-6.161, 15.098, 25.018], [-4.716, 14.264, 25.515], [-6.161, 15.102, 20.793], [-6.162, 15.098, 19.059], [-4.717, 14.262, 18.584], [0.006, -0.008, 15.832], [-0.666, 2.67, 15.838], [-2.674, 0.778, 15.832], [-4.666, -1.136, 15.867], [-6.649, -3.09, 15.863], [-1.334, 5.381, 15.828], [-3.336, 3.466, 15.816], [-5.359, 1.552, 15.845], [-7.349, -0.399, 15.865], [-1.994, 8.097, 15.835], [-3.978, 6.172, 15.839], [-5.997, 4.238, 15.828], [-8.015, 2.308, 15.835], [-7.557, 3.85, 13.594], [-8.223, -3.465, 13.594], [-1.556, -0.385, 13.594], [-3.556, 7.699, 13.594], [-5.556, 5.774, 13.594], [-0.222, 4.234, 13.594], [-2.222, 2.31, 13.594], [-4.223, 0.385, 13.594], [-6.223, -1.54, 13.594], [-0.889, 6.929, 13.594], [-2.889, 5.004, 13.594], [-4.89, 3.08, 13.594], [-6.89, 1.155, 13.594], [-6.445, 2.695, 11.382], [-7.112, 5.389, 11.382], [-0.444, 8.469, 11.382], [-2.445, 6.544, 11.382], [-4.445, 4.619, 11.382], [-7.779, -1.925, 11.382], [-1.111, 1.155, 11.382], [-3.112, -0.77, 11.382], [-5.112, -2.695, 11.382], [-8.446, 0.77, 11.382], [-1.778, 3.85, 11.382], [-3.778, 1.925, 11.382], [-5.779, 0.0, 11.382], [-5.334, 1.54, 9.166], [-6.001, 4.234, 9.166], [-8.001, 2.31, 9.166], [-1.334, 5.389, 9.166], [-3.334, 3.465, 9.166], [-6.668, -3.08, 9.166], [0.0, 0.0, 9.166], [-2.0, 8.084, 9.166], [-4.0, 6.159, 9.166], [-7.334, -0.385, 9.166], [-0.667, 2.695, 9.166], [-2.667, 0.77, 9.166], [-4.667, -1.155, 9.166], [-4.223, 0.385, 6.927], [-4.89, 3.08, 6.927], [-6.89, 1.155, 6.927], [-0.222, 4.234, 6.927], [-2.222, 2.31, 6.927], [-5.556, 5.774, 6.927], [-7.557, 3.85, 6.927], [-0.889, 6.929, 6.927], [-2.889, 5.004, 6.927], [-6.223, -1.54, 6.927], [-8.223, -3.465, 6.927], [-1.556, -0.385, 6.927], [-3.556, 7.699, 6.927]]}}], "run_times": ["starting structure from the learned potential PET-MAD, 2 runs (136 to 149 atoms): 86 s each on 16 vCPUs (AMD EPYC).", "r²SCAN+rVV10 relaxation in our DFT code, 2 runs (136 to 149 atoms): 586 to 2,097 s each on 60 vCPUs (Intel Xeon).", "r²SCAN+rVV10 single point in our DFT code, 2 runs (136 to 149 atoms): 187 to 561 s each on 60 vCPUs (AMD EPYC).", "r²SCAN+rVV10 single points on the whole and its two parts in our DFT code, 2 runs (136 to 149 atoms): 128 to 144 s each on 60 vCPUs (AMD EPYC)."]}